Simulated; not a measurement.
{"material": "amorphous Ge₃₂As₁₃Te₅₅", "family": "selector and phase-change alloys", "design": {"base": "Te", "second": "Ge", "second_percent": 32, "third": "As", "third_percent": 13, "fourth": null, "fourth_percent": 0}, "nominal_atomic_percent": {"As": 13.0, "Ge": 32.0, "Te": 55.0}, "method": "One cell of this glass, which learned potentials quenched from the melt and DFT then relaxed. One cell's values scatter about the glass's. The melts were cooled under a load, which was chosen to bring six trial glasses near their measured densities. So fast a quench leaves more disorder than a real glass has, and the composition may really crystallise or unmix. VASP then calculated the cells in r²SCAN+rVV10 at one k-point, without spin. A cell counts as relaxed if no force is over 0.15 eV/Å. A learned potential proposes how the ions follow a strain or a field, and directions in which it slides are pinned. That can leave one cell's modulus a fifth too high. The moduli are Voigt's averages, an upper bound. Neighbours are counted within 0.4 Å of the sum of their covalent radii but not across four-membered rings, and their means are over the atoms. The mean bond length averages each kind of bond's median. The formation energy is from the elements' crystals and molecules, whose runs had their own cutoff and k-meshes, with no correction. The electrons' responses are plain r²SCAN's. The spectrum is of independent electrons on a finer mesh, with the empty bands raised by HSE06's shift. Tauc's line is fitted where α is 100,000 to 400,000 per cm. The index is at 1550 nm, from that spectrum alone. The index leaves out the defects' absorption, below the Tauc gap or under 0.25 eV in r²SCAN. A nearly gapless cell's index can be a fifth from the others'.", "check_against_measurements": {"summary": "Against measurements on chalcogenide films and glasses, this method's mean error, and its root-mean-square error in a change, were: density 3% low and 4% (32 cases, and 1 with no value); Young's modulus 14% low and 20% (32 cases); index 7% high and 11% (18 cases); dielectric constant κ 4% high and 24% (8 cases, and 2 with no value); Tauc gap 22% low and 29% (27 cases). Over amorphous materials of all sorts, they were 1% high and 2% for 50 bond lengths, and 1% high and 13% for 53 coordination numbers. Between like materials the Tauc gap did no better than predicting no change. There were too few cases to judge dielectric constant κ. No formation energy or thermal conductivity was compared.", "properties": {"density": {"bar": "met", "least_change_taken_as_resolved": "10%"}, "Young's modulus": {"bar": "missed, with an error in a change of 20%, against a bar of 13% and 44% for predicting no change", "least_change_taken_as_resolved": "22%"}, "refractive index": {"bar": "missed, with an error in a change of 11%, against a bar of 3.5% and 22% for predicting no change", "least_change_taken_as_resolved": "13%"}, "mean bond length": {"bar": "missed, with an error in a change of 2.7% among films, against a bar of 2% and 22% for predicting no change", "least_change_taken_as_resolved": "4%"}, "mean coordination number": {"bar": "missed, with an error in a change of 13% (15% among films), against a bar of 10% and 69% for predicting no change", "least_change_taken_as_resolved": "17%"}}, "failed": {"Tauc gap, between like materials": "an error in a change of 29%, against a bar of 9% and 24% for predicting no change"}}, "atoms_in_the_cell": {"As": 14, "Ge": 32, "Te": 56}, "density_g_per_cm3": 5.413, "youngs_modulus_gpa": 27.266, "mean_coordination": 2.765, "mean_bond_length_angstrom": 2.648, "formation_energy_ev_per_atom": 0.068, "refractive_index": 4.465, "tauc_gap_ev": 0.397, "bulk_modulus_gpa": 19.479, "shear_modulus_gpa": 10.763, "hse06_gap_between_levels_at_gamma_ev": 0.415, "failures": ["It gave no response to a field. Its gap in r²SCAN is under 0.25 eV, which is too narrow for a finite field."], "structure_from_the_learned_potential": {"cubic_cell_side_angstrom": 14.719, "positions_angstrom": {"As": [[1.758, 12.501, 8.001], [0.428, 9.773, 4.761], [8.93, 1.973, 10.037], [6.387, 5.002, 9.168], [12.542, 11.37, 6.634], [14.578, 6.976, 13.615], [8.25, 14.397, 9.453], [8.791, 7.794, 4.75], [11.499, 13.885, 4.187], [7.104, 6.834, 10.8], [0.375, 3.928, 14.643], [3.422, 0.996, 0.725], [10.56, 6.309, 5.932], [2.623, 12.201, 12.187]], "Ge": [[13.044, 11.914, 10.323], [7.227, 7.423, 14.599], [13.465, 8.025, 4.921], [7.179, 11.41, 0.148], [14.426, 9.236, 12.636], [0.995, 12.82, 13.987], [0.118, 5.536, 11.55], [14.568, 1.828, 10.786], [12.344, 1.165, 3.003], [13.255, 4.274, 8.257], [9.274, 3.008, 2.417], [13.566, 4.471, 2.716], [11.857, 6.184, 1.894], [4.155, 1.889, 3.004], [3.868, 11.112, 8.079], [9.436, 2.916, 7.821], [7.259, 4.004, 12.825], [3.323, 10.467, 2.841], [8.578, 0.424, 14.01], [2.321, 4.753, 8.275], [4.11, 3.939, 0.42], [6.66, 0.707, 5.908], [4.84, 9.271, 4.546], [2.457, 6.664, 4.207], [10.302, 10.578, 12.459], [6.787, 9.537, 7.627], [10.878, 12.387, 0.634], [8.161, 10.659, 11.082], [5.789, 14.546, 9.41], [1.029, 1.659, 0.586], [2.581, 13.355, 1.146], [6.794, 3.035, 10.634]], "Te": [[3.993, 5.293, 10.21], [11.865, 1.854, 7.39], [1.977, 12.646, 3.549], [9.831, 10.003, 0.304], [9.128, 14.051, 1.623], [4.495, 0.672, 7.341], [5.262, 11.544, 5.922], [12.155, 7.996, 7.163], [2.067, 5.351, 1.324], [13.567, 13.678, 5.818], [5.398, 12.05, 9.973], [9.271, 5.654, 2.012], [7.198, 2.442, 0.223], [5.26, 7.575, 1.725], [8.726, 8.474, 9.507], [6.928, 9.666, 2.812], [12.029, 6.625, 13.998], [14.267, 10.78, 14.712], [9.891, 5.42, 8.327], [12.752, 12.376, 2.427], [1.697, 13.818, 10.25], [10.896, 11.856, 8.657], [6.629, 7.264, 6.188], [5.405, 4.217, 2.799], [9.111, 5.67, 12.119], [12.778, 3.97, 11.005], [11.634, 3.329, 4.29], [6.415, 9.591, 12.915], [12.286, 9.306, 11.105], [2.128, 8.491, 6.309], [10.553, 1.79, 12.914], [8.614, 11.827, 4.025], [11.477, 2.481, 0.762], [7.271, 13.324, 12.779], [4.892, 1.403, 11.257], [0.801, 2.596, 8.202], [14.659, 5.668, 4.902], [12.491, 0.349, 9.686], [3.738, 4.67, 6.018], [11.383, 12.937, 12.815], [1.924, 9.79, 11.378], [1.268, 8.761, 2.49], [9.392, 10.078, 5.996], [11.856, 8.569, 2.975], [2.209, 2.536, 4.723], [14.241, 0.244, 13.672], [0.247, 0.865, 2.977], [7.716, 3.112, 5.862], [5.376, 5.722, 13.446], [1.933, 3.836, 12.456], [4.401, 8.691, 8.914], [14.585, 10.643, 8.31], [4.084, 11.341, 0.441], [8.532, 13.882, 6.886], [5.891, 14.71, 3.52], [0.657, 6.662, 9.21]]}}, "structure_relaxed_by_dft": {"cubic_cell_side_angstrom": 14.777, "positions_angstrom": {"As": [[1.758, 12.616, 7.991], [0.439, 9.773, 4.89], [8.982, 1.934, 10.143], [6.434, 5.0, 9.269], [12.706, 11.366, 6.611], [14.628, 7.046, 13.552], [8.216, 14.455, 9.495], [8.853, 7.743, 4.842], [11.619, 13.929, 4.2], [7.119, 6.861, 10.894], [0.336, 3.968, 14.733], [3.439, 1.06, 0.699], [10.611, 6.253, 6.029], [2.633, 12.321, 12.206]], "Ge": [[13.024, 12.111, 10.276], [7.225, 7.454, 14.646], [13.543, 7.977, 4.99], [6.995, 11.442, 0.097], [14.457, 9.338, 12.619], [1.034, 12.915, 14.06], [0.072, 5.591, 11.484], [14.649, 1.846, 10.845], [12.468, 1.184, 3.033], [13.292, 4.267, 8.273], [9.389, 2.95, 2.443], [13.603, 4.437, 2.631], [11.908, 6.191, 1.851], [4.254, 2.03, 2.97], [3.889, 11.173, 8.088], [9.456, 2.885, 7.873], [7.376, 3.977, 12.994], [3.418, 10.444, 2.812], [8.539, 0.346, 14.153], [2.366, 4.708, 8.348], [4.122, 4.026, 0.424], [6.672, 0.811, 5.881], [4.927, 9.175, 4.595], [2.462, 6.727, 4.169], [10.335, 10.532, 12.599], [6.862, 9.582, 7.716], [10.893, 12.364, 0.715], [8.208, 10.723, 11.205], [5.754, 14.661, 9.408], [1.051, 1.712, 0.622], [2.634, 13.447, 1.162], [6.886, 3.05, 10.773]], "Te": [[4.03, 5.267, 10.288], [11.928, 1.809, 7.434], [2.035, 12.643, 3.525], [9.922, 9.952, 0.381], [9.121, 14.003, 1.71], [4.477, 0.662, 7.292], [5.284, 11.544, 5.904], [12.242, 7.894, 7.256], [2.039, 5.523, 1.189], [13.694, 13.714, 5.873], [5.387, 12.158, 9.993], [9.334, 5.594, 1.954], [7.22, 2.395, 0.358], [5.217, 7.593, 1.711], [8.774, 8.517, 9.61], [6.946, 9.631, 2.792], [12.081, 6.731, 14.01], [14.411, 10.821, 14.752], [9.85, 5.424, 8.411], [12.836, 12.382, 2.453], [1.665, 13.918, 10.25], [10.941, 11.914, 8.524], [6.687, 7.275, 6.293], [5.443, 4.454, 2.719], [9.15, 5.742, 12.202], [12.779, 3.968, 11.01], [11.707, 3.348, 4.32], [6.395, 9.578, 12.929], [12.322, 9.368, 11.093], [2.128, 8.404, 6.375], [10.442, 1.708, 12.931], [8.537, 11.807, 4.091], [11.571, 2.408, 0.735], [7.126, 13.421, 12.832], [4.9, 1.482, 11.256], [0.761, 2.586, 8.219], [14.743, 5.639, 4.819], [12.615, 0.278, 9.714], [3.735, 4.809, 6.089], [11.373, 12.922, 12.957], [1.93, 9.93, 11.386], [1.182, 8.83, 2.554], [9.52, 10.046, 6.016], [11.833, 8.484, 3.11], [2.296, 2.712, 4.682], [14.345, 0.296, 13.729], [0.299, 0.895, 2.992], [7.678, 3.23, 5.937], [5.433, 5.723, 13.448], [1.826, 3.873, 12.485], [4.442, 8.775, 8.991], [14.671, 10.76, 8.407], [4.043, 11.374, 0.29], [8.553, 14.07, 6.915], [5.954, 0.055, 3.489], [0.712, 6.688, 9.129]]}}, "run_times": ["melt and quench on a learned NEP in LAMMPS, and an anneal on PET-MAD-S 1.6, 6 runs (96 to 102 atoms): 930 to 1,210 s each on 4 vCPUs (AMD EPYC).", "r²SCAN+rVV10 relaxation in VASP, 6 runs (96 to 102 atoms): 430 to 1,796 s each on 16 vCPUs (AMD EPYC, Intel Xeon).", "r²SCAN response to a field in VASP, 2 runs (96 to 102 atoms): 3,981 to 4,014 s each on 16 vCPUs (AMD EPYC).", "r²SCAN+rVV10 force constants in VASP, 2 runs (96 to 102 atoms): 358 to 721 s each on 16 vCPUs (AMD EPYC, Intel Xeon).", "r²SCAN+rVV10 elastic constants in VASP, 6 runs (96 to 102 atoms): 1,041 to 1,611 s each on 16 vCPUs (AMD EPYC, Intel Xeon).", "HSE06 levels in VASP, 4 runs (96 to 102 atoms): 136 to 322 s each on 16 vCPUs (AMD EPYC, Intel Xeon).", "r²SCAN optical spectrum in VASP, 4 runs (96 to 102 atoms): 328 to 858 s each on 16 vCPUs (AMD EPYC, Intel Xeon).", "r²SCAN response to a field in VASP, with no result, 2 runs: 120 to 154 s each on 16 vCPUs (AMD EPYC, Intel Xeon)."]}